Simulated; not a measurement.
{"formula": "Sr4Ag3Zn", "space_group": "Pmm2", "property": "electric field gradients and quadrupole couplings", "method": {"name": "r²SCAN", "program": "dft", "known_error": "In our tests on 74 crystals, 83 quadrupole couplings of various elements lay typically 10% from the measured ones, and within 25% four times in five, though small ones can be far off."}, "notes": ["The gradients are for atoms at rest. Vzz is the tensor's principal value of largest size. A coupling is the size of eQVzz/h, for the isotope's tabulated quadrupole moment Q (Stone, IAEA, INDC(NDS)-0833, 2021). A site's number counts its element's sites in the structure's order."], "structure": {"cell": {"a": 4.499, "b": 4.697, "c": 11.979}, "sites": [["Sr", "1a", 0, 0, 0], ["Sr", "1b", 0, 0.5, 0.2825], ["Sr", "1c", 0.5, 0, 0.5011], ["Sr", "1d", 0.5, 0.5, 0.782], ["Ag", "1a", 0, 0, 0.7101], ["Ag", "1b", 0, 0.5, 0.5723], ["Ag", "1c", 0.5, 0, 0.201], ["Zn", "1d", 0.5, 0.5, 0.0801]], "relaxed_in": "r²SCAN", "starting_structure": "a calculated one from the Open Quantum Materials Database"}, "values": {"sites": {"Sr1": {"Vzz_1e21_V_per_m2": 1.06, "asymmetry": 0.8, "isotope": "87Sr", "quadrupole_coupling_size_MHz": 7.79, "highest_NQR_line_MHz": 1.23}, "Sr2": {"Vzz_1e21_V_per_m2": -1.52, "asymmetry": 0.3, "isotope": "87Sr", "quadrupole_coupling_size_MHz": 11.2, "highest_NQR_line_MHz": 1.85}, "Sr3": {"Vzz_1e21_V_per_m2": 1.54, "asymmetry": 0.42, "isotope": "87Sr", "quadrupole_coupling_size_MHz": 11.4, "highest_NQR_line_MHz": 1.87}, "Sr4": {"Vzz_1e21_V_per_m2": 1.55, "asymmetry": 0.3, "isotope": "87Sr", "quadrupole_coupling_size_MHz": 11.4, "highest_NQR_line_MHz": 1.89}, "Ag1": {"Vzz_1e21_V_per_m2": 4.87, "asymmetry": 0.62}, "Ag2": {"Vzz_1e21_V_per_m2": 4.8, "asymmetry": 0.61}, "Ag3": {"Vzz_1e21_V_per_m2": 6.69, "asymmetry": 0.79}, "Zn": {"Vzz_1e21_V_per_m2": 2.94, "asymmetry": 0.59, "Vzz_axis": "along a", "isotope": "67Zn", "quadrupole_coupling_size_MHz": 8.68, "highest_NQR_line_MHz": 2.46}}}, "ground_state": {"method": "r²SCAN", "program": "dft", "energy_above_hull_meV_per_atom": 0, "magnetic_order": "none"}, "notes_on_the_results": {"notes": ["At Sr1, Sr2, Sr3, Sr4, Ag1, Ag2 and Ag3, a coarser mesh of k-points may change the gradient by up to a quarter, or by 0.04 × 10²¹ V/m² where it is small."]}, "run_times": {"this_property": ["r²SCAN single point with electric field gradients, 2 runs (8 atoms): 27 s (720 k-points) and 38 s (1,560 k-points) on 16 vCPUs (AMD EPYC)."]}}